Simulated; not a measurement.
{"formula": "MgRh3", "space_group": "Imm2", "property": "orbital make-up of the electronic states", "method": {"name": "r²SCAN, with Löwdin's projections of the states", "program": "our DFT code", "known_error": "In our tests on 61 crystals, our DFT code and VASP agreed within 0.05 eV on a centre and 1 point on a share nine times in ten, but another choice of orbitals often changes a share by 10 to 60% of itself, and typically moves a centre by 0.1 eV, or by 0.3 for an early metal's d and 0.7 for a metal's p."}, "notes": ["Our DFT code projects the states on free atoms' orbitals, made orthogonal by Löwdin's method, and our own script averages over energy, so counts and shares are approximate.", "A shell's centre is the mean energy of the middle 80% of its filled states, over all its element's atoms, and its marks are the means around their 10% and 90% points. Its count includes its share of the bonds, so a formally empty shell has one too.", "Energies are from the Fermi level, and states are counted down to −12 eV. A shell may have gaps between its marks, so its centre is a mean and needn't be a level. Weight in a distant band can pull a mark far out, and the centre too.", "Densities of states are of both spins, and are converged to about 5%, except beside narrow peaks and in dips. Those at the Fermi level are averaged over about 0.1 eV, so beside a steep edge they take in its tail.", "The rest of the states lies in shells that aren't named, such as most elements' outer s, or in no orbital, as between the atoms. Most metals' empty p shells aren't projected on, so their neighbours' counts and shares take in part of that weight."], "caution": "The crystal's structure or ground state is in some doubt; see the notes after the results.", "structure": {"cell": {"a": 2.752, "b": 8.706, "c": 4.716}, "sites": [["Mg", "2a", 0, 0, 0], ["Rh", "2b", 0, 0.5, 0.0129], ["Rh", "4d", 0, 0.246, 0.3291]], "relaxed_in": "r²SCAN", "starting_structure": "a calculated one from the Materials Project"}, "values": {"filled_shells": {"Rh 4d": {"electrons_per_atom": 8.4, "centre_eV": -2.77, "lower_mark_eV": -4.9, "upper_mark_eV": -0.8}}, "states_at_the_fermi_level_per_eV_per_atom": 0.6, "mean_states_per_eV_per_atom_in_ranges_from_the_fermi_level": {"−1.5 to 0 eV": 1.13, "−0.3 to 0 eV": 0.66, "0 to 0.3 eV": 0.7, "0 to 1.5 eV": 0.71}, "shares_at_the_fermi_level_percent": {"Rh 4d": 90, "the rest": 10}, "states_at_the_fermi_level_per_eV_per_atom_of_its_element": {"Rh 4d": 0.71}}, "ground_state": {"method": "r²SCAN", "program": "our DFT code", "energy_above_hull_meV_per_atom": 0, "magnetic_order": "none"}, "notes_on_the_results": {"notes": ["Within 1.5 eV of the Fermi level the density of states, per eV and atom and averaged over about 0.1 eV, is highest (1.68) at the lower end of that range. Within 1.5 eV of the Fermi level it is lowest (0.36) at the upper end of that range.", "The remaining notes are on the crystal's structure and ground state.", "Learned potentials relaxed some other structures of this formula and put them higher, and DFT didn't calculate them, so one may still be lower."]}, "run_times": {"this_property": ["Our DFT code, r²SCAN single point with density of states (4 atoms, 13×13×13 k-mesh, 25×25×25 k-mesh for the density of states): 39 s on 16 vCPUs (AMD EPYC)."]}}